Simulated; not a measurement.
{"formula": "YSI", "space_group": "Pmmn", "property": "one free layer's structure and bands, and the energy to peel it off the crystal", "method": {"name": "r²SCAN+rVV10, with HSE06 for the gap that is marked so", "program": "dft", "known_error": "In our tests its exfoliation energies lay within the wide scatter of measurements for three crystals and 35% under the one measurement for a fourth, the gaps of 11 monolayers were on average a fifth narrower than tunnelling spectra give on a substrate (which itself narrows them), and the ionisation energies of three dichalcogenides were within 0.15 eV of the usual values on a substrate, so that with the narrow gaps their affinities came out 0.4 to 0.6 eV too large, while wide-gap BN's ionisation energy was 1.5 eV too small. Those tests were all without HSE06."}, "notes": ["The layer's other figures leave out spin–orbit coupling.", "The shortest contact between the crystal's layers is I–I.", "The layer was relaxed with about 14 Å of vacuum between its images, keeping its symmetry, and wasn't tested for distortions or unstable vibrations. Its cell is converged to about 0.3% by its stress, with any steps made between relaxations in fixed cells.", "The space group and the ground state are the bulk crystal's, as are the sizes of the errors in the later notes, though their warnings about the method hold for the layer too.", "The remaining notes are on the crystal's structure and ground state.", "The gap in r²SCAN+rVV10 is typically 20 to 30% too narrow, by our tests.", "With spin–orbit coupling a gap in r²SCAN+rVV10 is usually too narrow, so it needn't be nearer the real one than the gap without."], "caution": "Some of these results are doubtful; see the notes after them.", "values": {"exfoliation_energy_meV_per_Å2": 11.6, "exfoliation_energy_meV_per_atom": 43, "layer_band_gap_eV": 3.2, "layer_gap_is_direct": true, "layer_valence_top_at": "Γ", "layer_conduction_bottom_at": "Γ", "layer_band_gap_hse06_eV": 3.77, "layer_band_gap_with_spin_orbit_eV": 3.08, "layer_ionisation_energy_eV": 6.94, "layer_electron_affinity_eV": 3.73, "layer_magnetic_order": "none", "layer_thickness_between_outermost_nuclei_Å": 6.68, "layer_strain_when_freed_percent": {"least": -0.3, "greatest": -0.1}, "layer_spacing_in_the_crystal_Å": 9.16, "shortest_contact_between_layers_Å": 4.22}, "structure": {"free_layer": {"layer_group_in_its_standard_setting": "pmmn", "cell": {"a": 4.167, "b": 5.327, "gamma": 90.0}, "columns": ["element", "x", "y", "height_Å"], "atoms": [["Y", 0.75, 0.75, -1.133], ["Y", 0.25, 0.25, 1.133], ["S", 0.75, 0.25, -0.643], ["S", 0.25, 0.75, 0.643], ["I", 0.25, 0.75, -3.341], ["I", 0.75, 0.25, 3.341]], "relaxed_in": "r²SCAN+rVV10"}, "bulk_crystal": {"origin_choice": 2, "cell": {"a": 4.172, "b": 5.341, "c": 9.163}, "sites": [["Y", "2a", 0.25, 0.25, 0.1221], ["S", "2b", 0.25, 0.75, 0.0715], ["I", "2b", 0.25, 0.75, 0.6377]], "relaxed_in": "r²SCAN+rVV10", "starting_structure": "a calculated one, made by putting other elements into a structure from the Materials Project or the Crystallography Open Database and relaxing it with the learned potential PET-OMat"}}, "ground_state": {"method": "r²SCAN+rVV10", "program": "dft", "energy_above_hull_meV_per_atom": 0, "magnetic_order": "none"}, "notes_on_the_results": {"notes": ["Where the edges lie is less sure than the gap, since other valleys may come close.", "In HSE06, by the DFT code, at the same positions and without spin–orbit coupling, the layer's gap is 3.77 eV, direct or nearly so. The crystal's gap in HSE06 is 3.52 eV.", "In the DFT code's r²SCAN+rVV10, the layer's gap is 3.08 eV with spin–orbit coupling and 3.20 eV without."]}, "run_times": {"this_property": ["r²SCAN+rVV10 single point, 6 runs (6 atoms): from 5 s (90 k-points) to 10 s (30 k-points, cell with vacuum) on 4 vCPUs (AMD EPYC), summing to 43 s.", "r²SCAN+rVV10 relaxation in a fixed cell, 4 runs (6 atoms, 30 k-points, cell with vacuum): from 9 s (4 steps) to 12 s (5 steps) on 4 vCPUs (AMD EPYC), summing to 43 s.", "r²SCAN+rVV10 single point with band energies, 4 runs (6 atoms, cell with vacuum): from 8 s (24 k-points, bands at 20 k-points) to 15 s (24 k-points, bands at 51 k-points) on 4 vCPUs (AMD EPYC), summing to 46 s.", "HSE06 single point with band energies, 2 runs (6 atoms): 16 s (18 k-points, bands at 7 k-points, cell with vacuum) and 25 s (64 k-points, bands at 5 k-points) on 16 vCPUs (AMD EPYC).", "r²SCAN+rVV10+SOC single point with band energies, 2 runs (6 atoms, 18 k-points, cell with vacuum): 8 s (bands at 13 k-points) and 8 s (with a search for the band edges over many further k-points) on 16 vCPUs (AMD EPYC).", "Together these used 24 vCPU-minutes."]}}